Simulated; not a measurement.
{"fragment": "Ni(EtCp)2", "formula": "NiC14H18", "covered_by": "CH3*, 6 in the cell, or 3.9 a nm²", "abbreviations": {"EtCp": "ethylcyclopentadienyl, C7H9"}, "face": "NiSi(111)", "about": "Part of a network of reactions for the thermal atomic layer deposition of NiSi on itself. The slab was cut from the crystal at rev-vdW-DF2's lattice (a = 5.156, b = 3.364, c = 5.600 Å), and is 8.2 Å thick, with its lowest 57% of atoms held and Ni and Si outermost. In rev-vdW-DF2 it had the lowest surface energy, by only 1 to 3%, of 39 endings of 9 low-index faces that aren't polar, each in its smallest cell, at chemical potentials midway between those of the film's equilibria with its two neighbouring solids. In rev-vdW-DF2's tests of this slab with Cl, CO and an adatom, a finer k-mesh than the energies' moved an energy of adsorption by up to 0.01 eV (0.8%), a wider cell (where the site was the same) by 0.009 eV (0.7%), and more held layers by 0.03 eV (2.3%), where the percentages are of those energies' mean size.", "method": "Plane-wave PAW DFT in our DFT code. rev-vdW-DF2 made the structures and vibrations, from starts that learned potentials proposed, and r²SCAN+rVV10, optB88-vdW and RPBE are single points on those structures. optB88-vdW is close kin to rev-vdW-DF2, so their agreement shows little. RPBE has no dispersion, so it binds large fragments too weakly, to the slab and to each other. A star marks what is adsorbed. Energies are electronic, with no zero-point energy unless they say so. PET-MAD ran with D3 dispersion. The slab is Ni56Si64, with its lowest 68 atoms held, in a cell of 1.54 nm² by 30 Å, with a dipole correction. Its k-mesh is 2×2 shifted for structures and 3×3 shifted for energies, which are extrapolated from a Gaussian smearing of 0.2 eV. Each energy had a search for lower electronic states. rev-vdW-DF2's also tested for a magnet, and the other methods have spin only where it found one. In a bond or a structure the slab's atoms are marked (s) and the layer's (l), and z is from the slab's highest atom under the layer alone. Atoms count as bonded within 1.22 times the sum of their covalent radii plus 0.1 Å, and hollows of different stacking aren't told apart. Wavenumbers are with the slab held still, so by the reduced mass the stretch of a bond to one of its atoms is too low, by up to about half where that atom is much the lighter. The layer is held still too, so the stretch of a heavy atom's bond to one of its light atoms can be several times too low. The layer's copies are spectators, and whatever the equation names is added to them. Every structure has that same count, which stay whole on the slab but are arranged anew, and its energy is taken against the layer alone, as its own search arranged it, which needn't be the lowest way. What is added can squeeze the spectators into the rest of a small cell, which can cost more than on a wide face at this coverage. Only a metal atom that is added, bare or in a complex, may bond to spectators, and not if one of its ligands is their like. Any other bond to one counts as another species, and so as another step. Whether such a layer would form, or last at a process's temperature, isn't tested here.", "the_layer_alone_in_rev-vdW-DF2": {"copies_by_their_bonds": {"C to 1 Si": 6}}, "known_errors": ["Against 9 binding energies of H, O and small molecules on Ru, Rh and Ir, derived from measurements, the mean absolute error was 0.33 eV (29% of the mean size) in rev-vdW-DF2, 0.49 (43%) in r²SCAN+rVV10, 0.33 (29%) in optB88-vdW and 0.29 (25%) in RPBE. In rev-vdW-DF2, all of them were too strong. RPBE's error is mostly that of NH₃ and two alkanes, which it binds too weakly or not at all. In rev-vdW-DF2, 7 differences between them of over 0.2 eV (0.61 on average) were 25% off, and 100% had the right sign. So rev-vdW-DF2 missed our pass mark (0.2 eV and 25%, with differences under 50% off and 85% right in sign). Trends between faces are barely tested. No measured case had a halogen, a precursor or a large ligand, or was on Mo or a compound.", "In all 26 whole reactions that were checked against tabulated enthalpies (of metal halides, carbonyls and RuO₄), all four methods put the way from the gaseous precursor to the film too far uphill, by a mean 1.6 to 1.9 eV a molecule (47% to 57% of the mean size). Their spread doesn't show this error, and how it's shared among the steps is unknown.", "That check is of clean faces. Among spectators only two values were checked, water's binding among O on Ru and CO's barrier to burning among O on Rh (with 0.44 of a layer, against the measured 0.5), and the mean absolute error was 0.18 eV (20% of the mean size) in rev-vdW-DF2, 0.33 (37%) in r²SCAN+rVV10, 0.18 (21%) in optB88-vdW and 0.27 (30%) in RPBE. These are too few for a pass.", "A lower arrangement may exist. A fragment that is no step's reactant has seldom had such a start.", "Of 161 random states and tops on covered faces, a search twice as long from another seed found one lower by over 0.1 eV for 29 (18%), by 1.12 eV at most, and only a higher one for 25. It found one for 1 of the 2 that had none.", "In 14 random cases with no spin in the narrower cells, VASP's r²SCAN+rVV10 gave the saddles' heights over their two ends within 0.008 eV of this program's on average (1.0% of their mean size), and 0.04 eV at worst."], "search": "The learned potential PET-MAD relaxed 56 starts, and then 32 changes to the lowest. The starts brought the free molecule down onto the layer or into a hole in it, or took its poses from the clean face, so a lower form may lie behind a barrier. Another learned potential relaxed the lowest again. DFT relaxed 5 of the proposed structures.", "reaction": "Ni(EtCp)2(g) → Ni(EtCp)2*", "its_energy_eV": {"covered": {"rev-vdW-DF2": -1.57, "r²SCAN+rVV10": -1.36, "optB88-vdW": -1.71, "RPBE": 0.36, "range": "2.07 eV, 166% of their mean size (0.35 eV without RPBE)", "signs": "differ, but only by RPBE's"}, "clean": {"rev-vdW-DF2": -2.15, "r²SCAN+rVV10": -2.03, "optB88-vdW": -2.21, "RPBE": -0.59}}, "rise_from_the_clean_face_eV": {"rev-vdW-DF2": 0.58, "r²SCAN+rVV10": 0.66, "optB88-vdW": 0.5, "RPBE": 0.95, "range": "0.45 eV, 67% of their mean size (0.16 eV without RPBE)", "signs": "agree"}, "in_rev-vdW-DF2": {"bonded": "C to 1 Si (×2)", "bonded_on_the_clean_face": "C to 1 Si (×2)", "bonds_to_the_slab_Å": {"C30–Si(s)": [2.0], "C32–Si(s)": [1.97]}, "own_bonds_Å": {"C2–C6": 1.53, "Ni1–C9": 2.1, "C6–C9": 1.5, "Ni1–C10": 2.14, "C9–C10": 1.44, "Ni1–C12": 2.14, "C10–C12": 1.42, "Ni1–C14": 2.08, "C12–C14": 1.44, "Ni1–C16": 2.1, "C9–C16": 1.43, "C14–C16": 1.43, "C18–C22": 1.53, "Ni1–C25": 2.03, "C22–C25": 1.5, "Ni1–C26": 1.92, "C25–C26": 1.43, "Ni1–C28": 2.0, "C26–C28": 1.44, "C28–C30": 1.5, "C25–C32": 1.51, "C30–C32": 1.55}, "bader_charge_e": -1.02, "bader_charges_e": {"Ni1": 0.55, "C2": 0.03, "C6": 0.07, "C9": -0.1, "C10": -0.12, "C12": -0.1, "C14": -0.12, "C16": -0.12, "C18": 0.03, "C22": 0.05, "C25": -0.08, "C26": -0.12, "C28": -0.12, "C30": -0.51, "C32": -0.56}, "work_function_eV": {"the_layer_alone": 4.24, "with_it": 4.08}, "to_the_nearest_spectators_Å": ["H27–H(l) 2.30", "H23–H(l) 2.32", "H3–H(l) 2.46"], "structure_Å": "Ni1 0.00 0.00 4.19; C2 -2.83 2.55 4.99; H3 -3.07 1.73 4.30; H4 -3.18 2.27 5.99; H5 -3.39 3.44 4.67; C6 -1.33 2.84 5.00; H7 -1.12 3.67 5.70; H8 -1.00 3.21 4.00; C9 -0.47 1.67 5.38; C10 -0.89 0.48 6.08; H11 -1.91 0.25 6.38; C12 0.24 -0.34 6.29; H13 0.25 -1.31 6.79; C14 1.38 0.32 5.72; H15 2.40 -0.06 5.70; C16 0.95 1.58 5.20; H17 1.57 2.33 4.72; C18 1.42 -3.25 3.95; H19 1.04 -2.86 4.90; H20 2.24 -3.96 4.18; H21 0.61 -3.83 3.47; C22 1.92 -2.13 3.04; H23 2.25 -2.57 2.08; H24 2.82 -1.65 3.47; C25 0.90 -1.07 2.72; C26 -0.52 -1.22 2.80; H27 -1.08 -2.11 3.08; C28 -1.05 0.08 2.50; H29 -2.12 0.32 2.52; C30 -0.08 0.86 1.65; H31 0.05 1.90 2.02; C32 1.23 0.05 1.76; H33 2.06 0.67 2.13; Si(s) -0.78 1.23 -0.19; Si(s) 1.83 -0.53 -0.03; H(l) -3.01 -3.02 2.22; H(l) 4.26 -3.72 1.95; H(l) -4.25 2.64 2.34"}, "run_times": ["a search for a fragment's layers with the learned potential PET-MAD (200 atoms): 7,613 s on 16 vCPUs (AMD EPYC).", "anneals by molecular dynamics, and relaxations with a learned potential, and not DFT (144 atoms): 77 s on one shared H100.", "relaxations with a learned potential, and not DFT, 2 runs (144 to 177 atoms): 1 to 2 s each on one shared H100.", "rev-vdW-DF2 relaxation of a slab in our DFT code, 9 runs (144 to 177 atoms): 240 to 2,401 s each on 16 vCPUs (AMD EPYC, Intel Xeon).", "rev-vdW-DF2 single point on a slab in our DFT code, with a search for lower electronic states, 4 runs (144 to 177 atoms): 154 to 2,597 s each on 16 vCPUs (AMD EPYC, Intel Xeon).", "a search for a fragment's poses with the learned potential PET-MAD (153 atoms): 2,976 s on 16 vCPUs (AMD EPYC).", "a search for a fragment's poses among spectators with the learned potential PET-MAD (177 atoms): 868 s on 16 vCPUs (AMD EPYC).", "r²SCAN+rVV10 single point on a slab in our DFT code, with a search for lower electronic states, 2 runs (144 to 177 atoms): 481 to 561 s each on 16 vCPUs (Intel Xeon).", "optB88-vdW single point on a slab in our DFT code, with a search for lower electronic states, 2 runs (144 to 177 atoms): 101 to 292 s each on 16 vCPUs (AMD EPYC, Intel Xeon).", "RPBE single point on a slab in our DFT code, with a search for lower electronic states, 2 runs (144 to 177 atoms): 112 to 178 s each on 16 vCPUs (Intel Xeon).", "rev-vdW-DF2 force constants of an adsorbate by finite differences in our DFT code, 6 runs (177 atoms): 996 to 1,670 s each on 16 vCPUs (AMD EPYC, Intel Xeon)."]}